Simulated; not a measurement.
{"formula": "TlNCl", "space_group": "Immm", "property": "relaxed structure and formation energy", "method": {"name": "r²SCAN+rVV10", "program": "our DFT code", "known_error": "On layered crystals in our tests, it missed measured formation enthalpies by 0.08 eV per atom and volumes by 1.9% on average. Its competing phases and elements may have used any of our builds. Put on one zero, their energies agreed within 0.13 meV per atom in nine of ten, but about one magnetic run in fifty ended in another state."}, "notes": ["The values with spin–orbit coupling rest on a further run, with no atom moved. All the others leave it out. In our tests on six compounds, our DFT code and VASP differed by 0.01 eV per atom on average in the coupling's effect on the formation energy.", "The hull is built from a list of measured and predicted phases of these elements, in the same method. Most of those were relaxed by a learned potential and then loosely by DFT, which in a few left the potential's cell as it was.", "Without spin–orbit coupling, which lowers free atoms of Tl, Pb, Bi and Po, the cohesive energy is too high.", "The formation energy is relative to hcp Tl, N₂ molecules and Cl₂ molecules.", "Without spin–orbit coupling, the gap in r²SCAN+rVV10 of a halide of Tl or Pb is typically about 10% too narrow."], "values": {"formation_energy_eV_per_atom": -0.777, "energy_above_hull_meV_per_atom": 48, "cohesive_energy_eV_per_atom": 3.6, "band_gap_eV": 3.28, "gap_is_direct": false, "least_direct_gap_eV": 3.59, "density_g_per_cm3": 5.0, "volume_Å3_per_atom": 28.13, "magnetic_order": "none", "formation_energy_with_spin_orbit_eV_per_atom": -0.721, "band_gap_with_spin_orbit_eV": 3.27, "least_direct_gap_with_spin_orbit_eV": 3.5, "dimensions_of_bonding": 2, "is_polar": false, "nearest_neighbours_Å": {"N–N": 1.09, "Tl–Cl": 2.91}, "neighbours": {"Tl": "5 Cl (1 at 2.91 and 4 at 3.13 Å)", "N": "1 N at 1.09 Å", "Cl": "5 Tl (1 at 2.91 and 4 at 3.13 Å)"}, "lowest_mixture_of_other_formulas": [{"formula": "TlCl", "space_group": "Pm-3m", "share_of_atoms": 0.667, "formation_energy_eV_per_atom": -1.214, "structure_is_from": "the Materials Project"}, {"formula": "N2", "space_group": "P4_2/mnm", "share_of_atoms": 0.333, "formation_energy_eV_per_atom": -0.047, "structure_is_from": "the Materials Project"}], "energy_above_that_mixture_meV_per_atom": 48}, "structure": {"cell": {"a": 4.192, "b": 4.444, "c": 18.12}, "sites": [["Tl", "4i", 0, 0, 0.3494], ["N", "4g", 0, 0.1231, 0], ["Cl", "4i", 0, 0, 0.1889]], "relaxed_in": "r²SCAN+rVV10", "before_relaxation": {"source": "a calculated one from the Open Quantum Materials Database", "space_group": "C2/m", "cell": {"a": 20.848, "b": 4.447, "c": 4.487, "beta": 95.42}, "sites": [["Tl", "4i", 0.1711, 0, 0.2131], ["N", "4i", 0.4854, 0, 0.5982], ["Cl", "4i", 0.313, 0, 0.2779]]}}, "notes_on_the_results": {"notes": ["DFT reaches this structure both by itself and after a learned potential has taken the relaxation's first steps. No distortion of lower symmetry was looked for, except any that an order of spins or orbitals brings, so the crystal may be unstable against one.", "The crystal's relaxation began in space group C2/m with 6 atoms in the primitive cell, and ended within 0.03 Å of the higher symmetry of space group Immm.", "Through its 5 Cl, Tl shares edges with 8 Tl, and corners with 4 Tl (Tl–Cl–Tl 154°). That count leaves out N.", "The strongest bonds, judged by their lengths, form layers and separate N₂ groups, and the shortest contact between those is N–N at 3.35 Å. That joins two of one kind of part, and not parts of different kinds.", "Another structure of this formula, one from OQMD in space group C2/m, is level with the crystal, and has nearly the same volume.", "No moments survive from a start with parallel spins.", "The band gap is indirect, from a point near k = (0, 0.44, 0.83) to the zone-boundary point k = (0.5, 0.5, 0). The least direct gap lies at a point near k = (0, 0.41, 0.92). Here k is in the reciprocal axes of the conventional cell."]}, "run_times": {"relaxation_and_ground_state": ["The learned potential PET-MAD, first guess at the structure, which DFT may not use (6 atoms): 18 s on 4 vCPUs (Intel Xeon).", "Our DFT code, r²SCAN+rVV10 single point, 3 runs (6 atoms, 48 k-points): from 5 s to 8 s (spin-polarised) on 4 vCPUs (Intel Xeon), summing to 19 s.", "Our DFT code, r²SCAN+rVV10 relaxation, 4 runs (6 atoms): from 9 s (30 k-points, 8 steps) to 15 s (48 k-points, 11 steps) on 4 vCPUs (Intel Xeon), summing to 44 s.", "Our DFT code, r²SCAN+rVV10 relaxation (6 atoms, 243 k-points, 2 steps): 6 s on 16 vCPUs (Intel Xeon).", "Our DFT code, r²SCAN+rVV10 single point with band energies, 3 runs (6 atoms, 60 k-points): from 5 s (bands at 15 k-points) to 9 s (bands at 112 k-points) on 4 vCPUs (Intel Xeon), summing to 20 s.", "Our DFT code, r²SCAN+rVV10+SOC single point with band energies (6 atoms, 48 k-points, bands at 13 k-points): 7 s on 16 vCPUs (Intel Xeon).", "Together these used 10 vCPU-minutes."]}}